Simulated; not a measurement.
{"material": "amorphous SiO₂/largely crystalline HfO₂ with an oxide layer of 50% B and 50% Y", "family": "dipole layers between amorphous silica and largely crystalline hafnia", "design": {"dopant": "B", "codopant": "Y", "share": 50}, "added_cations_1e14_per_cm2": {"B": 3.63, "Y": 3.63}, "method": "Learned potentials made this structure. NEP89 quenched the two films, and PET-MAD relaxed them, and then, with every mass set to 25 u, melted the middle of the stack at 5000 K, held it at 3200 K for 4.5 ps, cooled it to 1400 K in 9 ps and then to 100 K, and relaxed it. r²SCAN at 500 eV (PAW, Γ point, dipole correction) then relaxed it for up to 12 steps, towards 0.12 eV/Å. Atoms tagged 0 stayed where the potentials put them, and those tagged 2 moved as one body. The undoped stacks' and crystalline oxides' values were calculated beforehand in the DFT code, with the same PAW files. A threshold shift is the vacuum step of a blank, which is the same stack with a layer of HfO₂, less this stack's.", "check_against_measurements": "This method missed its check: for six elements, differences between mean shifts were 0.32 V off, where 0.25 was allowed and predicting no change gives 0.44. That supports a large change's direction, and not its size. The other quantities are unchecked. No measured shift was compared for B. Measured with Y alone, in other stacks: −0.14 V for 0.1 nm of its oxide, and −0.22 V for 0.7 nm (Zheng et al., IEEE Transactions on Electron Devices, 2022).", "limits": "There is no silicon channel, gate metal or fixed charge, and the layer was put at the interface by hand. The potentials have no explicit long-range electrostatics. PET-MAD's energies favour large dipoles more than r²SCAN's do, so it probably exaggerates differences between layers. The slab's free faces can set its gap. The melt's height is fixed by an assumed volume for each oxide, which the added thickness mostly repeats.", "note": "This is one small glass. Its step scatters from glass to glass by 0.6 to 1.2 V, depending on the layer, so only the mean of many is a prediction. A state's shares are as the DFT code divides it among the atoms, and another division would give other shares.", "zero_of_the_shifts": "The blank only adds HfO₂ to HfO₂, which should shift nothing, yet its vacuum step lies 0.26 ± 0.05 V from that of the stack with no layer, for an unknown cause. So the zero of these shifts is unsure by about that much, and those from the blank were mostly more negative than the measured ones. This layer's mean shift is negative from the blank and positive from the stack with no layer, so the calculation doesn't show which way it moves a threshold.", "threshold_shift_of_all_cells_V": {"mean": -0.194, "standard_error": 0.08, "cells": 128, "mean_from_the_stack_with_no_layer": 0.071}, "r2SCAN": {"vacuum_step_hafnia_less_silica_eV": -1.462, "slab_gap_eV": 3.863, "highest_filled_state_shares": {"O": 0.94, "Si": 0.04, "Hf": 0.0, "B": 0.0, "Y": 0.02}, "lowest_empty_state_shares": {"O": 0.39, "Si": 0.0, "Hf": 0.59, "B": 0.01, "Y": 0.02}, "threshold_shift_V": 0.435, "largest_force_left_eV_per_angstrom": 0.081, "dopants": {"B": {"effective_coordination_number": 2.92, "oxygen_bond_angstrom": 1.374, "share_of_its_oxygens_on_Si": 0.27, "share_of_its_oxygens_on_Hf": 0.45}, "Y": {"effective_coordination_number": 5.41, "oxygen_bond_angstrom": 2.264, "share_of_its_oxygens_on_Si": 0.56, "share_of_its_oxygens_on_Hf": 0.31}}, "Si_O_Si_bridges": 43, "oxygens_on_one_Si": 10, "O_O_bonds": 0}, "structure_from_the_learned_potentials": {"cell_angstrom": [10.5, 10.5, 29.0], "elements": "O Si O Si O O O O O O Si O Si O O O O Si O Si O O O Si O O Si O O O O Si Si Si O O Si O Si O O O O O O O Si Si Si O Si O Si Si O Si O O O O Si O Si Si O O O O O O Si O O Hf O O O O O O O Hf O O Hf O O Hf Hf Hf Hf O O O O O Hf O O O O O Hf O Hf Hf Hf O Hf O Hf Hf O O O Hf O Hf Hf O O O O Hf O O O O O O Hf O O Hf O O Hf O O Hf Hf O O O B Y B B O O O O O O Y Y O O O O B O Y O", "tags": "10001100010110110101101110011001111100011100111000100111100001000000010011211212221112221112221121211221212112211211211221221222211222112112221111111111111111111111", "positions_angstrom": [[1.12, 3.605, 10.104], [8.499, 0.38, 6.62], [6.005, 5.307, 8.212], [9.253, 5.872, 7.155], [4.928, 5.11, 12.666], [7.1, 3.621, 9.968], [2.183, 1.842, 8.4], [8.112, 10.235, 8.063], [0.698, 2.908, 6.48], [6.352, 9.125, 9.754], [9.8, 2.844, 7.327], [0.543, 6.165, 10.011], [0.976, 2.099, 9.539], [5.594, 0.103, 7.593], [2.711, 5.39, 11.175], [9.677, 10.088, 12.452], [1.512, 9.627, 8.069], [6.215, 9.072, 11.37], [10.091, 1.973, 8.664], [9.58, 6.829, 9.94], [4.563, 3.983, 10.18], [7.318, 10.379, 5.608], [6.739, 1.139, 9.771], [3.892, 4.37, 11.638], [6.301, 2.367, 12.15], [7.854, 5.862, 6.322], [1.434, 7.113, 6.305], [10.469, 1.998, 13.366], [2.818, 8.524, 10.034], [1.994, 0.681, 6.04], [9.397, 4.352, 7.693], [9.144, 8.59, 12.078], [10.056, 1.139, 12.026], [1.183, 5.003, 10.919], [9.568, 7.272, 12.977], [4.91, 8.167, 11.686], [5.011, 2.874, 6.405], [5.503, 6.865, 6.104], [4.252, 7.87, 6.112], [7.517, 8.489, 12.103], [7.671, 9.662, 16.216], [0.732, 1.157, 10.86], [9.069, 6.907, 8.418], [4.816, 9.271, 5.396], [9.626, 8.333, 10.541], [2.619, 7.635, 12.644], [9.305, 5.708, 12.464], [2.5, 8.381, 8.461], [2.096, 2.129, 6.796], [8.59, 2.023, 6.597], [3.262, 8.619, 11.598], [5.71, 4.23, 5.824], [5.738, 3.947, 9.088], [3.74, 10.44, 13.818], [8.676, 5.914, 10.958], [7.29, 2.245, 10.794], [4.422, 9.186, 14.538], [1.685, 7.072, 7.925], [0.053, 6.23, 6.187], [9.991, 10.393, 6.314], [1.025, 9.971, 6.539], [8.419, 4.726, 13.394], [6.66, 10.376, 8.775], [6.28, 5.552, 6.611], [3.852, 8.416, 7.579], [5.303, 1.534, 5.523], [3.381, 3.003, 6.371], [5.571, 2.79, 7.949], [1.128, 8.597, 5.71], [8.751, 1.887, 11.369], [5.718, 0.02, 5.97], [2.946, 6.941, 5.62], [0.847, 2.45, 19.137], [7.347, 1.138, 16.466], [6.404, 9.15, 21.784], [3.002, 2.901, 17.988], [4.779, 7.796, 19.672], [6.402, 3.903, 21.785], [2.546, 0.662, 14.604], [8.154, 3.577, 23.596], [8.154, 8.828, 23.597], [4.652, 5.017, 22.079], [4.865, 1.216, 13.67], [1.207, 0.042, 19.98], [9.74, 1.127, 19.382], [9.903, 9.151, 21.78], [1.16, 1.135, 23.544], [8.152, 10.266, 22.07], [1.251, 3.97, 17.879], [2.901, 1.521, 19.466], [8.041, 4.075, 18.118], [9.906, 1.176, 21.589], [4.654, 1.135, 23.543], [2.9, 3.904, 21.786], [3.066, 6.052, 15.276], [7.345, 2.214, 14.832], [4.654, 10.265, 22.071], [4.652, 0.005, 19.969], [1.151, 3.575, 23.604], [10.166, 10.348, 17.892], [8.396, 7.675, 19.278], [6.403, 6.427, 21.594], [2.902, 7.681, 23.175], [8.152, 5.222, 19.953], [2.902, 2.428, 23.171], [4.739, 3.982, 18.235], [9.903, 2.43, 23.172], [0.896, 3.541, 15.921], [1.329, 9.426, 18.327], [1.148, 8.828, 23.598], [1.153, 5.016, 22.078], [9.896, 6.433, 19.514], [7.911, 4.845, 16.018], [2.905, 1.181, 21.583], [8.056, 0.073, 19.956], [2.95, 6.639, 19.401], [4.649, 3.575, 23.599], [6.611, 6.844, 19.442], [4.64, 9.318, 18.302], [9.906, 3.9, 21.784], [8.146, 1.138, 23.541], [1.342, 5.234, 19.796], [1.159, 6.388, 23.547], [1.152, 10.267, 22.07], [2.985, 8.134, 17.926], [2.908, 6.431, 21.591], [2.901, 9.155, 21.789], [9.902, 6.427, 21.594], [8.155, 6.387, 23.549], [0.961, 7.744, 19.364], [6.427, 1.399, 19.516], [6.401, 1.178, 21.585], [4.654, 8.825, 23.597], [6.404, 7.679, 23.176], [6.402, 2.786, 17.71], [5.955, 0.378, 17.801], [9.903, 7.683, 23.173], [4.495, 4.296, 16.112], [4.432, 5.228, 19.871], [6.401, 2.43, 23.169], [8.155, 5.017, 22.076], [4.653, 6.384, 23.553], [4.73, 2.542, 19.732], [6.288, 8.224, 17.635], [5.729, 1.19, 12.63], [6.234, 4.108, 14.133], [3.53, 5.284, 16.223], [7.312, 8.438, 16.684], [6.304, 6.195, 14.89], [6.389, 5.344, 18.14], [2.949, 0.144, 18.016], [3.174, 3.179, 12.442], [9.916, 5.012, 18.006], [2.993, 5.38, 17.61], [2.025, 2.595, 14.116], [4.318, 7.11, 13.884], [8.909, 2.29, 17.029], [0.272, 4.941, 12.299], [6.068, 0.037, 12.017], [3.284, 10.133, 12.234], [7.367, 6.133, 15.737], [8.21, 2.557, 19.515], [9.344, 3.318, 14.97], [7.942, 7.264, 16.272]]}, "structure_after_r2SCAN": {"cell_angstrom": [10.5, 10.5, 29.0], "elements": "O Si O Si O O O O O O Si O Si O O O O Si O Si O O O Si O O Si O O O O Si Si Si O O Si O Si O O O O O O O Si Si Si O Si O Si Si O Si O O O O Si O Si Si O O O O O O Si O O Hf O O O O O O O Hf O O Hf O O Hf Hf Hf Hf O O O O O Hf O O O O O Hf O Hf Hf Hf O Hf O Hf Hf O O O Hf O Hf Hf O O O O Hf O O O O O O Hf O O Hf O O Hf O O Hf Hf O O O B Y B B O O O O O O Y Y O O O O B O Y O", "tags": "10001100010110110101101110011001111100011100111000100111100001000000010011211212221112221112221121211221212112211211211221221222211222112112221111111111111111111111", "positions_angstrom": [[1.135, 3.43, 10.234], [8.499, 0.38, 6.62], [6.005, 5.307, 8.212], [9.253, 5.872, 7.155], [4.979, 5.09, 12.476], [7.063, 3.6, 10.014], [2.183, 1.842, 8.4], [8.112, 10.235, 8.063], [0.698, 2.908, 6.48], [6.327, 9.093, 9.704], [9.8, 2.844, 7.327], [0.547, 5.983, 9.935], [0.974, 1.996, 9.524], [5.594, 0.103, 7.593], [2.639, 5.265, 11.283], [9.623, 9.986, 12.428], [1.512, 9.627, 8.069], [6.235, 8.962, 11.312], [10.091, 1.973, 8.664], [9.64, 6.764, 9.903], [4.48, 3.986, 10.066], [7.318, 10.379, 5.608], [6.703, 1.115, 9.773], [3.904, 4.293, 11.564], [6.212, 2.232, 12.091], [7.854, 5.862, 6.322], [1.434, 7.113, 6.305], [10.592, 1.859, 13.183], [2.836, 8.552, 10.021], [1.994, 0.681, 6.04], [9.397, 4.352, 7.693], [9.157, 8.472, 12.043], [10.056, 0.993, 11.92], [1.133, 4.875, 10.94], [9.519, 7.153, 12.96], [4.906, 8.095, 11.653], [5.011, 2.874, 6.405], [5.503, 6.865, 6.104], [4.252, 7.87, 6.112], [7.54, 8.32, 11.964], [7.577, 9.265, 15.576], [0.694, 0.928, 10.732], [9.069, 6.907, 8.418], [4.816, 9.271, 5.396], [9.772, 8.24, 10.552], [2.567, 7.631, 12.577], [9.214, 5.625, 12.378], [2.5, 8.381, 8.461], [2.096, 2.129, 6.796], [8.59, 2.023, 6.597], [3.275, 8.605, 11.576], [5.71, 4.23, 5.824], [5.738, 3.947, 9.088], [3.766, 10.303, 13.906], [8.663, 5.882, 10.862], [7.271, 2.198, 10.79], [4.316, 9.018, 14.727], [1.685, 7.072, 7.925], [0.053, 6.23, 6.187], [9.991, 10.393, 6.314], [1.025, 9.971, 6.539], [8.273, 4.596, 13.161], [6.66, 10.376, 8.775], [6.28, 5.552, 6.611], [3.852, 8.416, 7.579], [5.303, 1.534, 5.523], [3.381, 3.003, 6.371], [5.571, 2.79, 7.949], [1.128, 8.597, 5.71], [8.734, 1.807, 11.346], [5.718, 0.02, 5.97], [2.946, 6.941, 5.62], [0.652, 2.11, 18.651], [7.319, 0.733, 15.91], [6.173, 8.823, 21.114], [2.769, 2.569, 17.418], [4.532, 7.5, 18.93], [6.171, 3.576, 21.115], [2.567, 0.576, 14.604], [7.924, 3.25, 22.926], [7.923, 8.502, 22.927], [4.421, 4.691, 21.409], [4.99, 1.0, 13.765], [0.996, -0.338, 19.283], [9.494, 0.832, 18.671], [9.672, 8.824, 21.11], [0.93, 0.808, 22.874], [7.922, 9.939, 21.401], [1.039, 3.686, 17.496], [2.69, 1.123, 18.818], [7.816, 3.728, 17.65], [9.675, 0.85, 20.92], [4.424, 0.808, 22.873], [2.669, 3.577, 21.116], [2.824, 5.684, 14.719], [7.441, 1.925, 14.388], [4.423, 9.938, 21.402], [4.428, -0.348, 19.242], [0.92, 3.248, 22.934], [9.935, 10.019, 17.186], [8.147, 7.404, 18.713], [6.172, 6.1, 20.924], [2.672, 7.354, 22.505], [7.913, 4.954, 19.33], [2.671, 2.101, 22.501], [4.523, 3.625, 17.678], [9.672, 2.104, 22.502], [0.762, 3.411, 15.524], [1.101, 9.103, 17.589], [0.918, 8.501, 22.928], [0.922, 4.689, 21.408], [9.65, 6.185, 18.87], [7.716, 4.479, 15.613], [2.674, 0.854, 20.913], [7.84, -0.257, 19.25], [2.749, 6.383, 18.744], [4.418, 3.248, 22.929], [6.361, 6.554, 18.808], [4.422, 9.005, 17.458], [9.675, 3.573, 21.115], [7.915, 0.811, 22.871], [1.118, 4.948, 19.198], [0.928, 6.061, 22.877], [0.921, 9.94, 21.4], [2.758, 7.789, 17.193], [2.677, 6.104, 20.921], [2.67, 8.829, 21.119], [9.672, 6.1, 20.924], [7.924, 6.06, 22.879], [0.753, 7.419, 18.656], [6.192, 1.036, 18.861], [6.17, 0.851, 20.915], [4.423, 8.498, 22.927], [6.173, 7.352, 22.506], [6.214, 2.453, 17.1], [5.792, 0.042, 17.096], [9.672, 7.356, 22.503], [4.159, 3.861, 15.514], [4.196, 4.915, 19.254], [6.17, 2.103, 22.499], [7.924, 4.69, 21.406], [4.422, 6.058, 22.883], [4.515, 2.202, 19.126], [6.139, 7.885, 16.991], [5.775, 1.022, 12.643], [6.036, 3.814, 13.941], [3.252, 4.917, 15.679], [7.23, 8.08, 16.128], [6.096, 5.929, 14.717], [6.134, 5.005, 17.567], [2.72, -0.186, 17.317], [3.417, 3.02, 12.406], [9.679, 4.669, 17.471], [2.807, 5.05, 17.05], [2.143, 2.515, 14.037], [4.258, 6.931, 13.733], [8.817, 1.892, 16.708], [0.178, 4.848, 12.278], [6.164, -0.11, 12.044], [3.388, 10.071, 12.295], [7.246, 5.798, 15.415], [7.924, 2.251, 19.047], [9.305, 3.132, 14.557], [7.94, 6.895, 15.863]]}, "run_times": ["melt and quench of 2 cells with the learned potential PET-MAD, 64 runs (164 atoms): 2,114 to 5,485 s each on 4 vCPUs (AMD EPYC, Intel Xeon).", "r²SCAN relaxation, 128 runs (164 atoms): 118 to 1,173 s each on 16 vCPUs (AMD EPYC, Intel Xeon).", "HSE06 single point, 4 runs (164 atoms): 602 to 1,145 s each on 16 vCPUs (Intel Xeon)."]}